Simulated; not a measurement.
{"formula": "RbIO2F2", "space_group": "Pca2_1", "property": "electronic permittivity and Born charges", "method": {"name": "HSE06 perturbation theory, with the ions held, on the structure from r²SCAN", "program": "dft", "known_error": "In our tests of HSE06 on 19 crystals without moments, the electronic permittivity was typically 2% from the measured one, and at worst 35% too low."}, "notes": ["The indices and the reflectance, at normal incidence, hold well below the gap and above the vibrations, and the polarisability is by Clausius and Mossotti's relation. A single permittivity is a mean over directions, and the single index and the reflectance follow from the mean electronic permittivity. The principal indices are listed lowest first, and the birefringence is their spread.", "Tensors have x along a and y in the plane of a and b, and a Born tensor is that of the atom at its site's listed position, with a row for each direction of the field. An element's sites are numbered in the structure's order.", "The structure's stability wasn't tested in HSE06.", "The values leave out spin–orbit coupling.", "The remaining notes are on the crystal's structure and ground state.", "The gap of a halide in r²SCAN is typically 25 to 35% too narrow, by our tests.", "With spin–orbit coupling a gap in r²SCAN is usually too narrow, so it needn't be nearer the real one than the gap without."], "values": {"electronic_permittivity": 2.48, "refractive_index": 1.57, "principal_refractive_indices": [1.55, 1.583, 1.59], "birefringence": 0.041, "reflectance_below_the_gap": 0.05, "electronic_polarisability_Å3_per_formula_unit": 8.96, "electronic_permittivity_tensor": [[2.53, 0, 0], [0, 2.4, 0], [0, 0, 2.51]], "born_charges_e": [{"site": "Rb", "mean": 1.29, "tensor": [[1.2, 0.01, -0.05], [-0.11, 1.45, 0.04], [0.02, 0.07, 1.22]]}, {"site": "I", "mean": 3.68, "tensor": [[3.61, 0.13, -0.05], [0.32, 3.96, 0.46], [-0.3, 0.37, 3.47]]}, {"site": "O1", "mean": -1.32, "tensor": [[-0.89, -0.15, -0.44], [0, -0.89, -0.02], [-0.06, -0.21, -2.17]]}, {"site": "O2", "mean": -1.36, "tensor": [[-2.27, 0.29, -0.11], [0.1, -0.91, -0.01], [0.47, -0.15, -0.89]]}, {"site": "F1", "mean": -1.19, "tensor": [[-0.88, -0.56, 0.18], [-0.37, -1.77, 0.36], [0.18, 0.58, -0.91]]}, {"site": "F2", "mean": -1.11, "tensor": [[-0.76, -0.29, -0.13], [-0.42, -1.84, -0.49], [-0.11, -0.34, -0.72]]}]}, "structure": {"cell": {"a": 8.529, "b": 6.189, "c": 8.615}, "sites": [["Rb", "4a", 0.2096, 0.0343, 0], ["I", "4a", 0.0046, 0.4452, 0.2792], ["O", "4a", 0.034, 0.6335, 0.9747], ["O", "4a", 0.2028, 0.3569, 0.2571], ["F", "4a", 0.0692, 0.852, 0.7052], ["F", "4a", 0.0725, 0.7412, 0.3491]], "relaxed_in": "r²SCAN", "starting_structure": "a calculated one from the Materials Project"}, "ground_state": {"method": "r²SCAN", "program": "dft", "energy_above_hull_meV_per_atom": 0, "magnetic_order": "none"}, "run_times": {"this_property": ["HSE06 single point (24 atoms, 8 k-points): 20 s on 16 vCPUs (AMD EPYC).", "HSE06 DFPT permittivity and Born charges with their ground state (24 atoms, 8 k-points, further k-points of its own for the field's response): 1.7 min on 16 vCPUs (AMD EPYC).", "Together these used 33 vCPU-minutes."]}}